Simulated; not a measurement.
{"formula": "CsKCl2F2", "space_group": "I4mm", "property": "band gap", "method": {"name": "HSE06, without phonons or spin–orbit coupling, but for the values that name the coupling", "program": "dft"}, "notes": ["Coordinates of k are in the reciprocal axes of the conventional cell."], "values": {"band_gap_eV": 4.54, "gap_type": "indirect", "valence_top_at": "zone-boundary point k = (0.5, 0, 0.5)", "conduction_bottom_at": "zone-boundary point k = (0, 0, 1)", "least_direct_gap_eV": 4.6, "least_direct_gap_at": "zone-boundary point k = (0, 0, 1)", "band_gap_with_spin_orbit_eV": 4.48}, "structure": {"cell": {"a": 4.015, "c": 19.171}, "sites": [["Cs", "2a", 0, 0, 0], ["K", "2a", 0, 0, 0.3359], ["Cl", "2a", 0, 0, 0.6184], ["Cl", "2a", 0, 0, 0.728], ["F", "2a", 0, 0, 0.4669], ["F", "2a", 0, 0, 0.8422]], "relaxed_in": "r²SCAN", "starting_structure": "a calculated one from the Open Quantum Materials Database"}, "ground_state": {"method": "r²SCAN", "program": "dft", "energy_above_hull_meV_per_atom": 23, "band_gap_eV": 3.21, "magnetic_order": "none"}, "notes_on_the_results": {"notes": ["The gap with spin–orbit coupling is HSE06's, less the 0.06 eV that the coupling takes from the gap in r²SCAN on this structure."], "on_the_method": {"known_error": "In our tests on ten ionic halides to which it gave 4 to 6 eV, HSE06 was 1.1 to 2.6 eV narrower than the measured band gap."}}, "run_times": {"this_property": ["HSE06 single point with band energies (6 atoms, 49 k-points, bands at 5 k-points): 10 s on 16 vCPUs (Intel Xeon).", "r²SCAN+SOC single point with band energies (6 atoms, 64 k-points, with a search for the band edges over many further k-points): 21 s on 16 vCPUs (Intel Xeon).", "Together these used 8.3 vCPU-minutes.", "Of these, the runs added for a study of the band edges with spin–orbit coupling (methods run: r²SCAN+SOC) used 5.6 vCPU-minutes.", "A calculation may also rest on runs that weren't added for it."]}}